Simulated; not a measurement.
{"formula": "MgSeO4", "space_group": "Pnma", "property": "point defect", "of": {"defect": "Cu on Mg's site"}, "method": {"name": "HSE06 supercell at one k-point, with the atoms held where r²SCAN left them after a search in PBEsol, and corrected for its size", "program": "VASP 6.6.1, with our DFT code for the band gap and the permittivities, and pydefect 0.10.1 for the correction"}, "notes": ["Charges from +1 to −3 were calculated, in a supercell of 96 atoms whose images lie 11.3 Å apart. There, at one mean-value k-point, away from Γ, VASP relaxed 18 defect structures with PBEsol, and then, with r²SCAN, the best at each charge that the defect held. A relaxation stops, often at its first step in the second functional, once it is predicted to gain under 4 meV more in the first or 8 meV in the second, and that gain is counted. One that runs out of steps may have up to 50 meV left. The size correction (after Kumagai and Oba) uses a static permittivity of 7.2 to 8.5 by axis.", "VASP then ran HSE06 on five of the defect's structures and on the perfect cell, with the atoms held. Those are the states that were stable in r²SCAN or might become so, with any other spin that lay lowest in PBEsol but that neither of the two could hold, and the hybrid hasn't tested any other charge. The valence-band top is the perfect cell's highest level, moved by r²SCAN's step from its k-point to the true top, and the gap of 5.6 eV is HSE06's by our DFT code.", "Each charge's spin was chosen at a k-point that splits degenerate levels, and in PBEsol unless another came close there, so a higher one may be the true one. Only the nearest neighbours are listed, so longer bonds may be left out.", "The remaining notes are on the crystal's structure and ground state.", "The gap in r²SCAN is typically 20 to 30% too narrow, by our tests."], "caution": "Some of these results are doubtful; see the notes after them.", "structure": {"cell": {"a": 9.035, "b": 6.712, "c": 4.918}, "sites": [["Mg", "4a", 0, 0, 0], ["Se", "4c", 0.1808, 0.25, 0.4756], ["O", "4c", 0.1219, 0.25, 0.7941], ["O", "4c", 0.3644, 0.25, 0.4444], ["O", "8d", 0.1247, 0.0467, 0.3281]], "relaxed_in": "r²SCAN", "starting_structure": "a calculated one from the Materials Project"}, "values": {"host_band_gap_eV": 5.63, "stable_charges": [1, 0, -1, -2, -3], "transition_levels": [{"charges": "+1/0", "above_valence_band_eV": 0.39, "below_conduction_band_eV": 5.24}, {"charges": "0/-1", "above_valence_band_eV": 4.51, "below_conduction_band_eV": 1.11}, {"charges": "-1/-2", "above_valence_band_eV": 4.83, "below_conduction_band_eV": 0.79}, {"charges": "-2/-3", "above_valence_band_eV": 5.49, "below_conduction_band_eV": 0.14}]}, "ground_state": {"method": "r²SCAN", "program": "our DFT code", "energy_above_hull_meV_per_atom": 0, "magnetic_order": "none"}, "notes_on_the_results": {"notes": ["As the Fermi level rises through the gap, the defect's charge goes from +1 to 0, then −1, then −2, then −3. (+1/0) lies 0.39 eV above the valence-band top and 5.24 eV below the conduction-band bottom. (0/−1) lies 4.51 eV above the valence-band top and 1.11 eV below the conduction-band bottom. (−1/−2) lies 4.83 eV above the valence-band top and 0.79 eV below the conduction-band bottom. (−2/−3) lies 5.49 eV above the valence-band top and 0.14 eV below the conduction-band bottom.", "Counting from the valence-band top, the study from r²SCAN's energies, in the same gap, has (+1/0) at 1.21 eV; (0/−1) at 4.16 eV; (−1/−2) at 4.89 eV; (−2/−3) at 5.05 eV.", "At a charge of −1, it has 6 O at 1.98 to 2.38 Å, where Mg had 6 O at 1.99 to 2.25 Å. At a charge of −2, with one unpaired electron and 79% of the atoms' spin on one Cu, it has 6 O at 1.88 to 2.37 Å, where Mg had 6 O at 1.99 to 2.25 Å, and one O atom has moved 1.4 Å off its site. At a charge of 0, with one unpaired electron and 80% of the atoms' spin on one Cu, it has 6 O at 1.93 to 2.39 Å, where Mg had 6 O at 1.99 to 2.25 Å. At a charge of −3, it has 6 O at 1.95 to 2.30 Å, where Mg had 6 O at 1.99 to 2.25 Å, and one O atom has moved 1.4 Å off its site. At a charge of +1, with two unpaired electrons and 53% of the atoms' spin on one Cu, it has 6 O at 1.93 to 2.16 Å, where Mg had 6 O at 1.99 to 2.25 Å.", "At a charge of −2, HSE06 leaves a force of 1.2 eV/Å, net of any in the perfect cell, on an atom, so that state might gain up to some tenths of an eV by relaxing.", "Where Cu has a partly filled d or f shell, its levels are less sure, since its structures and spins come from semilocal functionals, and a hybrid too can misplace such a shell. That near the conduction-band bottom, and at so high a charge, (−2/−3) may not lie in the gap at all, given the error of the correction for the cell's size.", "In the study in r²SCAN, the last electron at a charge of −2 and −3 is bound hardly more deeply, if at all, than one that traps itself in the perfect crystal, which gains 1.25 eV with its self-interaction avoided. So it may belong or pass to the host, and those charges may not be stable. HSE06 often makes so wide a gap too narrow, by a few tenths of an eV or, in the widest, by over 2 eV, so levels may lie further from one edge or both than is given, and one just inside the true gap may be missed.", "Another form of this crystal is 2 meV per atom lower, so this one may be unstable to a distortion that this supercell can't hold."], "on_the_method": {"known_error": "Only two deep acceptors' levels were checked, which were 0.06 and 0.13 eV deeper than measured."}}, "run_times": {"this_property": ["Our DFT code, r²SCAN single point (24 atoms, 36 k-points): 13 s on 4 vCPUs (AMD EPYC).", "Our DFT code, HSE06 single point with band energies (24 atoms, 16 k-points, bands at 2 k-points): 80 s on 16 vCPUs (AMD EPYC).", "Our DFT code, r²SCAN single point with band energies (24 atoms, 90 k-points, bands at 4 k-points): 21 s on 4 vCPUs (AMD EPYC).", "Our DFT code, r²SCAN DFPT Γ-point phonons, permittivity and Born charges with their ground state (24 atoms, 36 k-points, further k-points of its own for the field's response): 57 s on 16 vCPUs (AMD EPYC).", "pydefect, finite-size charge corrections, 24 runs: 2 to 4 s each on 4 vCPUs, summing to 71 s.", "Its runs, timed or not, include those on the perfect crystal, and the semilocal search for the defect's structures."]}}